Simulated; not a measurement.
{"formula": "Mg5Ag6Ga", "space_group": "Immm", "property": "optical response and colour of a metal", "method": {"name": "r²SCAN", "program": "dft", "known_error": "In our tests on 21 metals, its reflectance near 633 nm missed the measured one by 4 percentage points in the median, but by 19 to 28 in copper, TiN and AuAl₂, and in an earlier test by 38 in VN."}, "notes": ["The spectrum is that of independent particles, without local fields or spin–orbit coupling. The free electrons' damping isn't calculated, but taken as 0.1 eV. The transitions between bands are smeared by 0.1 eV, and their lifetimes, which would smooth peaks and dips, are left out.", "A reflectance is a flat surface's at normal incidence, and the colour is that of its mirror reflection in daylight. They and ε are means over polarisations. The film is free-standing and has that mean ε, and the sunlight is AM1.5G. The sphere is far smaller than the wavelength, and a value for a range is a mean over photon energy. The dip is the lowest clear local minimum from 390 to 750 nm, and its place is only rough.", "r²SCAN puts the filled d bands of Ag too high, so any transitions from them begin too low, in a true metal by some tenths of an eV.", "The lowest plasmon is taken as the first energy at which ε₁ rises through zero with an ε₂ under 2, or under 5 if that zero is sharp. The strongest peak of energy loss can lie far higher. Over 8 eV ε₁ often grazes zero, so the plasmon can be many eV wide, and another zero could have counted. Its energy hasn't been tested against measurement."], "values": {"unscreened_plasma_energy_of_free_electrons_eV": 7.21, "least_unscreened_plasma_energy_over_polarisations_eV": 6.95, "polarisation_of_plasmon_and_onset": "none, as they are those of the mean ε", "lowest_plasmon_eV": 8.7, "interband_onset_eV": null, "reflectance_percent": {"450 nm": 77, "550 nm": 71, "633 nm": 67, "650 nm": 66}, "permittivity_at_633_nm": {"ε1": -12, "ε2": 22}, "dip_in_reflectance": {"wavelength_nm": 700, "reflectance_percent": 64}, "interband_ε2": {"0.5 eV": 78, "0.75 eV": 31, "1 eV": 14, "1.25 eV": 12, "1.5 eV": 13, "2 eV": 21, "3 eV": 6.8, "5 eV": 2.1}, "plasmonic_quality_−ε1/ε2_at_633_nm": 0.53, "colour_CIELAB": {"L*": 87, "a*": -2, "b*": -5, "C*": 5}, "sunlight_absorbed_by_an_opaque_piece_percent": 22, "daylight_through_a_10_nm_film_percent": 18, "width_of_hyperbolic_range_eV": 0.0, "absorption_of_a_small_sphere_in_water_um2_per_um3": {"400 to 700 nm": 12, "700 to 1350 nm": 4.0}, "mean_interband_ε2_from_800_to_2500_nm": 24}, "structure": {"cell": {"a": 4.61, "b": 6.666, "c": 13.811}, "sites": [["Mg", "2a", 0, 0, 0], ["Mg", "4i", 0, 0, 0.328], ["Mg", "4j", 0.5, 0, 0.1649], ["Ag", "4h", 0, 0.2377, 0.5], ["Ag", "8l", 0, 0.2566, 0.1629], ["Ga", "2d", 0.5, 0, 0.5]], "relaxed_in": "r²SCAN", "starting_structure": "a calculated one from the Alexandria database"}, "ground_state": {"method": "r²SCAN", "program": "dft", "energy_above_hull_meV_per_atom": 3, "magnetic_order": "none"}, "notes_on_the_results": {"notes": ["The free electrons' plasma energy is 7.21 eV (7.4 along a, 7.3 along b and 7.0 along c). With the transitions between bands, the lowest plasmon lies at 8.70 eV, where the mean ε₁ rises through zero and ε₂, with the free electrons' part, is 1.4.", "Up to 8 eV, the mean ε₂ of the transitions between bands has a local peak of 21 at 2.0 eV. It is already over 1 at 0.3 eV, the lowest energy that is looked at, so no onset is given. A clear window, in which it stays under 1 just above the plasmon, is looked for only where the plasmon lies under 5 eV.", "At 633 nm, depending on the polarisation, it reflects 64% along a, 67% along b and 70% along c, a contrast of 6 points.", "Between 0.5 and 5 eV, a small sphere of it in water absorbs with its most prominent peak at 4.83 eV, where its cross-section for each volume is 219 μm² per μm³ and ε is −3.1 + 2.2i for the polarisation that absorbs most. The sphere's plasmon needs ε₁ near −3.5 and a small ε₂."]}, "run_times": {"this_property": ["r²SCAN single point with independent-particle optics (12 atoms, 320 k-points, 160-point k-mesh for the optics, 154 bands, k·p interpolation between the k-points): 2.3 min on 4 vCPUs (AMD EPYC)."]}}